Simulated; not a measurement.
{"formula": "AgPtIrO6", "space_group": "P-31c", "property": "lattice thermal conductivity", "of": {"temperature_K": 600}, "method": {"name": "the phonons' Boltzmann equation with three-phonon, four-phonon and isotope scattering but none by electrons or spins, and wave-like tunnelling between branches, on forces from r²SCAN", "program": "The DFT code, phono3py 4.13 and FourPhonon 1.3, with our own scripts for the force constants", "known_error": "In our test on six metals, against the lattice's part in published calculations that have the electrons' scattering, three came within 15% and three were about 2 to 4 times too high, and four carbides and nitrides that we checked for their high values were 4 to 9 times too high."}, "notes": ["The crystal is taken as perfectly ordered, and any mixing of its elements on one kind of site, as in a solid solution, would usually lower the conductivity, and greatly if their masses differ widely.", "The conductivity is a mean over directions, for the perfect lattice as it is at 0 K, whether or not that survives to this temperature.", "The force constants were fitted to the forces in 38 randomly displaced supercells, without the long-range forces of Born charges, which need a gap.", "In r²SCAN the crystal has no gap, or one of under 0.1 eV. Heat that electrons carry, which is most of a good metal's, is left out, and so is their scattering of phonons. In our test, InAs, InSb and black phosphorus, whose calculated gaps are under 0.1 eV, came within 13% of their measured conductivities. Cu, TiC and θ-TaN came within 15% of the lattice's part in published calculations that have that scattering, but W was 4 times as high. Al was about 2 to 3.5 times as high as published even without it. TiN, HfN, TaC and NbC, which were checked for their high values, were 4 to 9 times as high as published lattice parts.", "The strongest bonds set the cubic forces' share, which says little of a loosely held atom.", "The carriers' medians are weighted by the heat that each mode carries, and that of the free path needn't be the product of the other two. These medians follow whichever modes still carry the heat, so more scattering can raise them.", "The carriers' speed along a direction is only its part that way, and the figures that name no direction are of the mean.", "Branches are counted from the lowest at each wavevector.", "The phonons' mesh has 405 wavevectors, and a listed mode's share of the heat is that of all its equivalent wavevectors together. The modes nearest Γ also stand for the longer waves that the mesh misses, so their shares, and those of the lowest frequencies, depend on the mesh.", "Tunnelling between branches is in the conductivity, and is left out of the shares of the heat and of the medians.", "The heat capacity and the diffusivity too are the vibrations' alone.", "The supercells' electrons are smeared by 0.2 eV, which weakens any anomaly that comes from the Fermi surface.", "Wavevectors q are in the reciprocal axes of the conventional cell.", "The values leave out spin–orbit coupling.", "The remaining notes are on the crystal's structure and ground state.", "Without a U, r²SCAN can turn an insulating oxide or halide with moments into a metal.", "The magnetic orders were compared without spin–orbit coupling, which is strong on Ir, and can change which is lowest.", "r²SCAN can give a metal moments that are too large, or that the real one lacks, and can choose the wrong order."], "caution": "Some of these results are doubtful; see the notes after them.", "structure": {"cell": {"a": 5.219, "c": 9.214}, "sites": [["Ag", "2b", 0, 0, 0], ["Pt", "2c", "1/3", "2/3", 0.25], ["Ir", "2d", "2/3", "1/3", 0.25], ["O", "12i", 0.0076, 0.3733, 0.6358]], "relaxed_in": "r²SCAN", "starting_structure": "a calculated one from the Alexandria database"}, "values": {"conductivity_W_per_m_K": 4.6, "conductivity_by_axis_W_per_m_K": {"a": 6.0, "b": 6.0, "c": 1.8}, "isotopically_pure_conductivity_W_per_m_K": 4.6, "conductivity_in_100_nm_grains_W_per_m_K": 3.7, "conductivity_by_axis_within_one_100_nm_grain_W_per_m_K": {"a": 4.8, "b": 4.8, "c": 1.4}, "frequency_below_which_heat_is_carried_in_100_nm_grains_cm-1": {"50%": 70, "90%": 157}, "percent_of_heat_by_the_lowest_three_branches_in_100_nm_grains": 48, "lattice_thermal_diffusivity_mm2_per_s": 1.4, "isochoric_heat_capacity_MJ_per_m3_K": 3.18, "heat_carriers": {"median_free_path_nm": 16, "median_speed_km_per_s": 2.3, "median_lifetime_ps": 6.6, "percent_of_heat_capacity_that_carries_half_the_heat": 1.9}, "heat_carriers_along_the_best_direction": {"median_speed_km_per_s": 2.0, "median_lifetime_ps": 6.6, "percent_of_heat_capacity_that_carries_half_the_heat": 1.2}, "heat_carriers_along_the_worst_direction": {"median_speed_km_per_s": 1.3, "median_lifetime_ps": 8.9, "percent_of_heat_capacity_that_carries_half_the_heat": 0.61}, "frequency_below_which_heat_is_carried_cm-1": {"50%": 62, "90%": 144}, "percent_of_heat_by_frequency_cm-1": {"0 to 40": 18, "40 to 60": 30, "60 to 80": 22, "80 to 100": 10, "100 to 120": 4, "120 to 140": 3, "140 to 160": 5, "160 to 180": 1, "180 to 200": 2, "over 200": 5}, "percent_of_heat_by_branch": {"1": 13, "2": 24, "3": 16, "4": 12, "5": 10, "6": 6, "7 to 54": 19}, "modes_that_carry_the_most_heat": [{"branch": 2, "at": "q = (1/9, 0, 0)", "equivalent_wavevectors": 6, "frequency_cm-1": 22, "speed_km_per_s": 2.5, "lifetime_ps": 67, "percent_of_heat": 5.5}, {"branch": 3, "at": "q = (1/9, 0, 0)", "equivalent_wavevectors": 6, "frequency_cm-1": 43, "speed_km_per_s": 5.1, "lifetime_ps": 16, "percent_of_heat": 5.2}, {"branch": 4, "at": "q = (1/9, 0, 1/5)", "equivalent_wavevectors": 12, "frequency_cm-1": 46, "speed_km_per_s": 4.5, "lifetime_ps": 11, "percent_of_heat": 4.6}, {"branch": 2, "at": "q = (1/9, 1/9, 0)", "equivalent_wavevectors": 6, "frequency_cm-1": 37, "speed_km_per_s": 2.7, "lifetime_ps": 28, "percent_of_heat": 1.9}, {"branch": 2, "at": "q = (1/9, 0, 1/5)", "equivalent_wavevectors": 12, "frequency_cm-1": 23, "speed_km_per_s": 2.6, "lifetime_ps": 13, "percent_of_heat": 1.8}, {"branch": 6, "at": "q = (2/9, 0, 1/5)", "equivalent_wavevectors": 12, "frequency_cm-1": 85, "speed_km_per_s": 4.4, "lifetime_ps": 5.6, "percent_of_heat": 1.8}, {"branch": 3, "at": "q = (0, 0, 1/5)", "equivalent_wavevectors": 2, "frequency_cm-1": 22, "speed_km_per_s": 3.0, "lifetime_ps": 46, "percent_of_heat": 1.7}, {"branch": 5, "at": "q = (1/9, 1/9, 0)", "equivalent_wavevectors": 6, "frequency_cm-1": 72, "speed_km_per_s": 4.7, "lifetime_ps": 7.5, "percent_of_heat": 1.5}], "heat_capacity_weighted_anharmonic_linewidth_percent_of_frequency": 3.3, "cubic_forces_at_classical_thermal_displacements_percent_of_harmonic": 22, "four_phonon_percent_of_heat_carrying_phonons_scattering": 13, "tunnelling_percent_of_conductivity": 9}, "ground_state": {"method": "r²SCAN", "program": "dft", "energy_above_hull_meV_per_atom": 62, "magnetic_order": "antiferromagnetic", "kind_of_order_is_decided_in_this_method": false}, "notes_on_the_results": {"notes": ["Its phonons live so long that scattering by electrons, which is left out, may well dominate. So the conductivity may be several times too high, and fall too fast with temperature.", "The forces are those of the antiferromagnetic state that was calculated, at 0 K. Its spins then have less symmetry than the crystal, so the fit averages the force constants over their domains, and misses the harmonic forces by 2.6%. Heat that the spins carry is left out, and so is their scattering of phonons. That scattering would lower the lattice's part, above all where the spins are disordered.", "The conductivity would be 15% higher without four-phonon scattering, and 1% lower in the relaxation-time approximation.", "Our own correction for the longest sound waves, which phono3py's mesh samples poorly, gives 9% of the conductivity.", "The grains' walls are taken to scatter every phonon. The conductivity in grains includes 0.40 W/(m K) of tunnelling, which was calculated again with the walls' scattering added to the modes' widths. The values by axis within one grain include tunnelling.", "Tunnelling isn't calculated again for the mean values without four-phonon scattering and with one isotope of each element, but is held at 0.40 W/(m K).", "By the fitted force constants, the lowest optical mode at Γ is 40 cm⁻¹, moving the atoms mostly perpendicular to c, with 42% of its kinetic energy on Pt, 39% on Ir and 19% on O; and the lowest mode of the waves that double the cell, at A, is 25 cm⁻¹, moving the atoms mostly perpendicular to c, with 36% of its kinetic energy on Pt, 35% on Ir, 17% on O and 12% on Ag. Under 40 cm⁻¹ the fit can be off by tens of cm⁻¹, and can hide a weak instability. A mode can be low because its atoms are heavy, so these shares needn't show which atom is held most loosely.", "A separate calculation of its harmonic spectrum, by frozen waves, found no imaginary mode at its own wavevectors.", "The remaining notes are on the crystal's structure and ground state.", "The magnetic order is undecided, since the lowest states are too close to rank with confidence.", "In its magnetic order, a distortion strains the crystal by up to 1.4% and shifts atoms by up to 0.03 Å, which is averaged out in the structure that is given."]}, "run_times": {"this_property": ["Drawing of randomly displaced supercells: 2 s on 4 vCPUs (AMD EPYC).", "r²SCAN single point, 42 runs (spin-polarised): from 2.4 min (108 atoms, 18 k-points) to 13 min (180 atoms, 12 k-points) on 16 vCPUs, summing to 5.0 h.", "r²SCAN single point, 2 runs (180 atoms, 32 k-points, spin-polarised): 5.3 to 10 min each on 32 vCPUs.", "phono3py and FourPhonon, phonon Boltzmann transport with three-phonon scattering and randomly sampled four-phonon processes, after a fit of force constants to given forces (18 atoms, 405 three-phonon q-points): 3.5 min on 16 vCPUs (AMD EPYC).", "Together these used 89 vCPU-hours."]}}